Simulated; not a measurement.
{"what": "The passage of one Ga atom through graphene with a divacancy.", "series": ["Metals through graphene with a divacancy (the metal changes)", "Ga through openings in graphene (the opening changes)", "Ga through sheets with a divacancy (the sheet changes)"], "method": "Plane-wave PAW DFT in our DFT code, with a smooth cutoff about 390 eV, Gaussian smearing of 0.05 eV, a dipole correction and a search for lower electronic states at each minimum and top. Structures, and every value that names no other method, are from r²SCAN+rVV10 on a shifted 2×2 k-mesh, at its own lattice constant. The values of HSE06+rVV10, rev-vdW-DF2, RPBE are single points at those structures, and not their own minima or saddles. HSE06's rVV10 has our DFT code's own fitted damping. RPBE has no dispersion. Each value under energies includes the change that r²SCAN+rVV10 gave on a shifted 4×4 k-mesh. The periodic cell is neutral, with one guest, and the sheet free-standing, with no substrate, metal film or field. Energies are static, with no zero-point or thermal terms, and with collinear spin and no spin–orbit coupling.", "search": "The learned potential PET-MAD-S 1.6 proposed the structures: it dropped the atom on up to ten spots of each face (or of one, where they're alike) and put it at 16 random places in the sheet, all within 2.5 Å of the defect's middle, and relaxed 4 ways through, of which 1 had its minima relaxed in DFT. The minima and tops given here were then relaxed in r²SCAN+rVV10, with every atom free and the cell fixed, the tops by a climbing elastic band. The atom was also dropped into the widest channel in r²SCAN+rVV10 itself. The path is the lowest over all those hops, which may be joined through copies by symmetry. Hops that looked far lower than the highest weren't climbed. No path was tried on which the atom stays behind in place of one of the sheet's, so a lower route may exist.", "lab_check": "The barriers are unchecked, as we found no measured one for a metal's passage through a known opening. Against related measurements, mostly on supported sheets or bulk crystals, r²SCAN+rVV10 missed two of our marks. Taking a top under the free atom's energy plus 0.3 eV as passable, it gave 4 of 5 reported outcomes (3 of them inferred with DFT's help), but not the only one that was blocked, Au at bilayer silica. For K on graphene it gave a binding 46% (0.46 eV) stronger, and a height just over 7% lower, than those on graphite, against marks of 25% and 7%. It met our marks on 6 bond lengths in graphene's holes (1.2% off on average; 4 are EXAFS fits of N-doped carbon powders) and on adatoms' sites and magnetism (5 of 6 right, but not Co's site).", "known_errors": "The search can miss a lower path or minimum. A second one, with other random starts and twice the effort, moved 5 of 58 random cases' barriers by over 0.1 eV: one down by 0.4 eV (53%), and four up by 8 to 14%. Another learned potential led DFT to a barrier over 0.1 eV lower in 2 of 27 (by 4 to 5%), and to such a deeper minimum in 1 of 28 (by 7% of its binding). Cells about twice as large moved 10 barriers by 0.05 eV on average (1.5% of their mean, but 45% of the smallest), and their binding energies by up to 7%, though the cases that depend most on the k-mesh weren't among them. In 4 cases VASP, on the same structures, differed by up to 0.02 eV in the barrier (at most 8%) and up to 0.13 eV in the binding energy (29% of that one).", "definitions": "A minimum counts if the guest has pulled none of the sheet's atoms from its place and lies within 3.3 Å of the defect's axis, or else only where no other was found. A landing is the lowest such one that an atom dropped from that side relaxed into, which can lie within the sheet, or at which the proposed paths stopped at over 0.5 Å from the middle on that side, if the way from there has the same top. A barrier is the path's top over that landing, so it leaves out the energy to get away again afterwards. The binding energy is the free atom's and the empty sheet's, less that of the deepest minimum that counts, which needn't lie on the path. A height is over the sheet's middle plane, as that lies about the atom. The solid metal is α-Ga.", "empty_sheet": {"cell": "C70", "unstrained_lattice_constant_A": 2.455, "faces_are_alike": true, "widest_straight_channel_radius_to_the_nuclei_A": 1.77, "buckling_A": 0.01, "cell_moment_muB": {"r²SCAN+rVV10": 0.0, "HSE06+rVV10": 0.0, "rev-vdW-DF2": 0.0, "RPBE": 0.0}, "work_function_of_the_upper_face_eV": 4.47, "about": "This is the lowest form that was found from starts near the plain cut. One whose atoms have hopped to other sites could be lower.", "largest_move_as_the_opening_relaxed_A": 0.34}, "free_atom_moment_muB": {"r²SCAN+rVV10": 1.0, "HSE06+rVV10": 1.0, "rev-vdW-DF2": 1.0, "RPBE": 1.0}, "outcome": "A trap lies on the path, out of which the atom has to climb about 3.0 eV in r²SCAN+rVV10, more than the barrier from above. In r²SCAN+rVV10 the opening holds the atom 3.7 eV more tightly than the perfect sheet does, so getting away costs more than passing.", "energies": {"barrier_from_above_eV": {"r²SCAN+rVV10": 0.39, "HSE06+rVV10": 0.57, "rev-vdW-DF2": 0.55, "RPBE": 0.64}, "binding_energy_eV": {"r²SCAN+rVV10": 4.71, "HSE06+rVV10": 4.6, "rev-vdW-DF2": 3.79, "RPBE": 2.91}, "top_over_the_free_atom_eV": {"r²SCAN+rVV10": -1.71, "HSE06+rVV10": -1.61, "rev-vdW-DF2": -1.52, "RPBE": -0.93}, "top_over_the_deepest_minimum_eV": {"r²SCAN+rVV10": 3.0, "HSE06+rVV10": 3.0, "rev-vdW-DF2": 2.27, "RPBE": 1.98}, "deepest_minimum_over_the_solid_metal_eV": {"r²SCAN+rVV10": -1.68}, "top_over_the_solid_metal_eV": {"r²SCAN+rVV10": 1.32}, "deepest_minimum_over_an_adatom_on_the_perfect_sheet_eV": {"r²SCAN+rVV10": -3.73, "HSE06+rVV10": -3.61, "rev-vdW-DF2": -2.78, "RPBE": -2.43}, "top_over_an_adatom_on_the_perfect_sheet_eV": {"r²SCAN+rVV10": -0.73, "HSE06+rVV10": -0.61, "rev-vdW-DF2": -0.5, "RPBE": -0.45}}, "agreement": {"barrier_from_above": "The 4 functionals span 0.25 eV (64% of r²SCAN+rVV10's value), and agree on the sign.", "binding_energy": "The 4 functionals span 1.80 eV (38% of r²SCAN+rVV10's value), and agree on the sign.", "top_over_the_free_atom": "The 4 functionals span 0.78 eV (46% of r²SCAN+rVV10's value), and agree on the sign."}, "landing_from_above": {"height_A": 2.15, "nearest_neighbours_A": {"C": [2.41, 2.41, 2.55, 2.55, 2.62]}, "guest_hirshfeld_moment_muB": 0.0, "guest_bader_charge_e": 0.59, "largest_move_of_a_sheet_atom_A": 0.06, "cell_moment_muB": {"r²SCAN+rVV10": 0.0, "HSE06+rVV10": 0.0, "rev-vdW-DF2": 0.0, "RPBE": 0.0}, "about_the_moments": "On the finer k-mesh r²SCAN+rVV10 gives the cell 0.75 μB, so these moments, and the splitting of any levels, come partly from the coarser one.", "work_function_of_the_upper_face_eV": 4.32}, "deepest_minimum": {"height_A": -0.02, "nearest_neighbours_A": {"C": [1.94, 1.94, 1.94, 1.94]}, "guest_hirshfeld_moment_muB": 0.0, "guest_bader_charge_e": 1.29, "sheet_bonds_opened": ["C–C from 1.81 to 2.73 Å", "C–C from 1.81 to 2.74 Å"], "largest_move_of_a_sheet_atom_A": 0.55, "cell_moment_muB": {"r²SCAN+rVV10": 0.0, "HSE06+rVV10": 0.0, "rev-vdW-DF2": 0.0, "RPBE": 0.0}, "work_function_of_the_upper_face_eV": 4.72}, "top_of_the_path": {"height_A": 1.85, "nearest_neighbours_A": {"C": [2.2]}, "guest_hirshfeld_moment_muB": 0.12, "guest_bader_charge_e": 0.62, "largest_move_of_a_sheet_atom_A": 0.28, "cell_moment_muB": {"r²SCAN+rVV10": 1.0, "HSE06+rVV10": 1.0, "rev-vdW-DF2": 0.88, "RPBE": 0.97}, "work_function_of_the_upper_face_eV": 4.21, "energy_of_bending_the_sheet_alone_eV": 0.66}, "path": {"about": "From above to below, in r²SCAN+rVV10, without the finer mesh. Energies count from the landing from above, and the images' include the smearing's entropy.", "steps": [{"minimum_eV": 0.0, "height_A": 2.15, "nearest_neighbours_A": {"C": [2.41, 2.41, 2.55, 2.55, 2.62]}}, {"hop": "climbed", "top_eV": 0.12, "images_height_A": [2.15, 2.14, 2.08, 2.0, 2.03], "images_eV": [0.0, 0.1, 0.12, 0.08, 0.06], "images_cell_moment_muB": [0, 0, 0, 0, 0]}, {"minimum_eV": 0.06, "height_A": 2.03, "nearest_neighbours_A": {"C": [2.51, 2.51, 2.55, 2.55]}}, {"hop": "climbed", "top_eV": 0.42, "images_height_A": [2.03, 1.85, 1.38, 0.69, 0.11, -0.02], "images_eV": [0.06, 0.42, 0.05, -1.62, -2.54, -2.55], "images_cell_moment_muB": [0.0, 1.0, 1.0, 1.0, 0.0, 0.0]}, {"minimum_eV": -2.55, "height_A": -0.02, "nearest_neighbours_A": {"C": [1.94, 1.94, 1.94, 1.94]}}, {"hop": "climbed", "top_eV": 0.42, "images_height_A": [-0.02, -0.11, -0.63, -1.36, -1.85, -2.03], "images_eV": [-2.55, -2.54, -1.75, 0.05, 0.42, 0.06], "images_cell_moment_muB": [0.0, 0.0, 1.0, 1.0, 1.0, 0.0]}, {"minimum_eV": 0.06, "height_A": -2.03, "nearest_neighbours_A": {"C": [2.51, 2.51, 2.55, 2.55]}}, {"hop": "a copy of another by symmetry", "top_eV": 0.12, "images_height_A": [-2.03, -2.0, -2.08, -2.14, -2.15], "images_eV": [0.06, 0.08, 0.12, 0.1, 0.0], "images_cell_moment_muB": [0, 0, 0, 0, 0]}, {"minimum_eV": 0.0, "height_A": -2.15, "nearest_neighbours_A": {"C": [2.41, 2.41, 2.55, 2.55, 2.62]}}], "crosses_this_far_from_the_axis_A": 0.0}, "structures": {"about": "Cartesian positions in Å, from r²SCAN+rVV10, of the guest and of 24 of the sheet's atoms about its way.", "cell": [[14.728, 0.0, 0.0], [-7.364, 12.755, 0.0], [0.0, 0.0, 14.0]], "empty": ["C -1.94 2.46 0.00", "C -0.87 1.54 0.00", "C -1.89 3.87 0.00", "C 1.89 -3.87 0.01", "C 0.87 -1.54 0.00", "C 1.94 -2.46 0.00", "C 1.77 0.02 0.00", "C 3.10 -0.45 0.00", "C 0.43 2.20 0.00", "C 1.69 1.48 0.00", "C 0.53 3.72 0.00", "C 3.20 -1.84 0.01", "C 4.29 0.30 0.00", "C 2.95 2.32 0.00", "C 4.23 1.71 0.00", "C -4.29 -0.30 0.00", "C -2.95 -2.32 0.00", "C -3.10 0.45 0.00", "C -1.77 -0.02 0.00", "C -3.20 1.84 0.00", "C -0.53 -3.72 0.00", "C 0.64 -4.52 0.00", "C -1.69 -1.48 0.00", "C -0.43 -2.20 0.00"], "landing_from_above": ["Ga 1.90 -1.10 2.14", "C -1.94 2.45 0.02", "C -0.89 1.51 0.01", "C -1.89 3.86 0.01", "C 1.89 -3.87 -0.01", "C 0.89 -1.49 -0.01", "C 1.95 -2.45 -0.02", "C 1.74 -0.03 -0.01", "C 3.10 -0.46 -0.02", "C 0.43 2.19 0.00", "C 1.67 1.49 -0.01", "C 0.53 3.71 0.00", "C 3.21 -1.85 -0.01", "C 4.30 0.30 -0.01", "C 2.94 2.31 -0.01", "C 4.23 1.71 -0.01", "C -4.29 -0.30 0.01", "C -2.95 -2.31 0.00", "C -3.09 0.46 0.02", "C -1.75 0.02 0.01", "C -3.20 1.85 0.02", "C -0.53 -3.70 -0.01", "C 0.64 -4.52 -0.01", "C -1.68 -1.47 0.00", "C -0.45 -2.19 -0.01"], "deepest_minimum": ["Ga 0.00 0.00 -0.03", "C -1.78 2.47 -0.14", "C -0.52 1.85 -0.26", "C -1.82 3.90 -0.09", "C 1.82 -3.90 -0.12", "C 0.52 -1.85 -0.30", "C 1.78 -2.47 -0.16", "C 1.86 0.47 0.26", "C 3.03 -0.31 0.13", "C 0.65 2.57 -0.04", "C 1.89 1.85 0.09", "C 0.63 3.96 0.01", "C 3.02 -1.74 -0.02", "C 4.29 0.37 0.10", "C 3.11 2.53 0.07", "C 4.32 1.79 0.10", "C -4.29 -0.37 0.06", "C -3.11 -2.53 0.00", "C -3.03 0.31 0.09", "C -1.86 -0.47 0.21", "C -3.02 1.74 -0.02", "C -0.63 -3.96 -0.06", "C 0.61 -4.63 -0.10", "C -1.89 -1.85 0.01", "C -0.65 -2.57 -0.11"], "top_of_the_path": ["Ga 0.39 -0.20 1.85", "C -1.91 2.45 0.04", "C -0.82 1.56 0.00", "C -1.87 3.87 0.02", "C 1.88 -3.89 -0.02", "C 0.77 -1.70 -0.12", "C 1.91 -2.47 -0.02", "C 1.82 0.19 0.22", "C 3.09 -0.42 0.15", "C 0.48 2.27 -0.05", "C 1.75 1.61 -0.01", "C 0.55 3.76 -0.06", "C 3.15 -1.82 0.07", "C 4.30 0.32 0.10", "C 3.00 2.39 -0.03", "C 4.26 1.74 0.04", "C -4.29 -0.31 0.02", "C -2.98 -2.35 -0.05", "C -3.08 0.43 0.02", "C -1.77 -0.07 -0.04", "C -3.17 1.83 0.04", "C -0.57 -3.79 -0.05", "C 0.63 -4.56 -0.04", "C -1.73 -1.54 -0.08", "C -0.51 -2.32 -0.08"]}, "run_times": ["relaxation with r²SCAN+rVV10 in our DFT code (2 atoms): 4 s on 8 vCPUs (AMD EPYC).", "starting structures, relaxed by the learned potential PET-MAD-S 1.6 (70 atoms): 71 s on 4 vCPUs (AMD EPYC).", "r²SCAN+rVV10 relaxations in our DFT code, with searches for lower electronic states, 24 runs (70 to 71 atoms): 85 to 332 s each on 16 vCPUs (AMD EPYC).", "a search for resting places and paths, by the learned potential PET-MAD-S 1.6 (71 atoms): 443 s on 8 vCPUs (AMD EPYC).", "r²SCAN+rVV10 climbing elastic band in our DFT code, with a search for lower electronic states at its top, 5 runs (71 atoms): 260 to 2,083 s each on 16 vCPUs (AMD EPYC).", "single points in our DFT code, with searches for lower electronic states, by r²SCAN+rVV10, rev-vdW-DF2, RPBE, 5 runs (1 to 71 atoms): 244 to 491 s each on 16 vCPUs (AMD EPYC).", "HSE06+rVV10 single point in our DFT code, started from r²SCAN+rVV10's, with searches for lower electronic states, 5 runs (1 to 71 atoms): 20 to 30 s each on one H200.", "single points in our DFT code, with searches for lower electronic states, by r²SCAN+rVV10 (70 atoms): 124 s on 16 vCPUs (AMD EPYC).", "r²SCAN+rVV10 relaxation of the solid metal in our DFT code (4 atoms): 41 s on 8 vCPUs (Intel Xeon)."]}